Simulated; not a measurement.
{"formula": "Sn2O(C4O4)·H2O", "space_group": "C2/m", "property": "Mössbauer parameters", "of": {"nucleus": "119Sn"}, "method": {"name": "r²SCAN+rVV10", "program": "dft", "known_error": "In our tests its isomer shifts missed 27 measured ones by 0.12 mm/s on average, and its splittings were typically a quarter off, and too large for tin(II)."}, "notes": ["The parameters are for atoms at rest. Velocities are for the γ ray of 23.87 keV. The splitting has the sign of eQVzz, for the excited level's tabulated quadrupole moment Q of −132 mb (Stone, IAEA, INDC(NDS)-0833, 2021). A site's number counts its element's sites in the structure's order.", "The isomer shift is against CaSnO₃ or SnO₂, from the density at the nucleus by a straight line that is fitted to the measured shifts of 27 sites. How well it ranks similar crystals hasn't been tested.", "Spin–orbit coupling is left out, which can move the gradients at and beside Sn. In our tests it moved some heavy elements' by next to nothing, and Bi's in Bi₂Se₃ by over half.", "The remaining notes are on the crystal's structure and ground state.", "The gap in r²SCAN+rVV10 is typically 20 to 30% too narrow, by our tests."], "values": {"sites": {"Sn1": {"isomer_shift_mm_per_s": 3.36, "quadrupole_splitting_mm_per_s": 2.87, "Vzz_1e21_V_per_m2": -33.3, "asymmetry": 0.51, "Vzz_axis": "along b"}, "Sn2": {"isomer_shift_mm_per_s": 3.38, "quadrupole_splitting_mm_per_s": 2.63, "Vzz_1e21_V_per_m2": -31.4, "asymmetry": 0.23, "Vzz_axis": "at 18° to its shortest bond (to O)"}}, "mean_isomer_shift_mm_per_s": 3.37}, "structure": {"cell": {"a": 12.431, "b": 7.805, "c": 8.211, "beta": 120.61}, "sites": [["Sn", "4g", 0, 0.2129, 0], ["Sn", "4i", 0.3091, 0, 0.1587], ["H", "8j", 0.1193, 0.3966, 0.46], ["C", "8j", 0.1163, 0.0936, 0.4726], ["C", "8j", 0.1834, 0.0935, 0.6798], ["O", "4i", 0.1179, 0, 0.0463], ["O", "4i", 0.3448, 0, 0.4594], ["O", "8j", 0.0755, 0.2088, 0.3491], ["O", "8j", 0.2264, 0.2039, 0.8085]], "relaxed_in": "r²SCAN+rVV10", "starting_structure": "a measured one from the Crystallography Open Database"}, "ground_state": {"method": "r²SCAN+rVV10", "program": "dft", "energy_above_hull_meV_per_atom": 324, "magnetic_order": "none"}, "notes_on_the_results": {"notes": ["By Löwdin's projections, Sn1's valence shell holds 1.73 s and 1.35 p electrons, of which the p orbital along the axis of Vzz holds 0.65 electrons, and the two across it 0.35 each on average; Sn2's valence shell holds 1.73 s and 1.33 p electrons, of which the p orbital along the axis of Vzz holds 0.62 electrons, and the two across it 0.35 each on average. These counts move charge from anions to cations, so they compare only between sites with like neighbours, and to about 0.03 electron. In our tests such counts followed large changes of a gradient, but not always those of about 10%. In a few test crystals an s electron was worth about +3.6 mm/s of shift, and a p electron −0.4."]}, "run_times": {"this_property": ["r²SCAN+rVV10 single point with electric field gradients (28 atoms, 5×5×5 k-mesh): 16 s on 16 vCPUs (AMD EPYC).", "r²SCAN+rVV10 single point (28 atoms, 5×5×5 k-mesh): 21 s on 16 vCPUs (AMD EPYC).", "Together these used 9.9 vCPU-minutes."]}}